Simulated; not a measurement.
{"material": "amorphous As₃₀Se₅₉Te₁₁", "family": "selector and phase-change alloys", "design": {"base": "Se", "second": "Te", "second_percent": 11, "third": "As", "third_percent": 30, "fourth": null, "fourth_percent": 0}, "nominal_atomic_percent": {"As": 30.0, "Se": 59.0, "Te": 11.0}, "method": "One cell of this glass, which learned potentials quenched from the melt and DFT then relaxed. One cell's values scatter about the glass's. The melts were cooled under a load, which was chosen to bring six trial glasses near their measured densities. So fast a quench leaves more disorder than a real glass has, and the composition may really crystallise or unmix. VASP then calculated the cells in r²SCAN+rVV10 at one k-point, without spin. A cell counts as relaxed if no force is over 0.15 eV/Å. A learned potential proposes how the ions follow a strain or a field, and directions in which it slides are pinned. That can leave one cell's modulus a fifth too high. The moduli are Voigt's averages, an upper bound. Neighbours are counted within 0.4 Å of the sum of their covalent radii but not across four-membered rings, and their means are over the atoms. The mean bond length averages each kind of bond's median. The formation energy is from the elements' crystals and molecules, whose runs had their own cutoff and k-meshes, with no correction. The electrons' responses are plain r²SCAN's. The spectrum is of independent electrons on a finer mesh, with the empty bands raised by HSE06's shift. Tauc's line is fitted where α is 100,000 to 400,000 per cm. The index is at 1550 nm, from that spectrum alone. The index leaves out the defects' absorption, below the Tauc gap or under 0.25 eV in r²SCAN. A nearly gapless cell's index can be a fifth from the others'.", "check_against_measurements": {"summary": "Against measurements on chalcogenide films and glasses, this method's mean error, and its root-mean-square error in a change, were: density 3% low and 4% (32 cases, and 1 with no value); Young's modulus 14% low and 20% (32 cases); index 7% high and 11% (18 cases); dielectric constant κ 4% high and 24% (8 cases, and 2 with no value); Tauc gap 22% low and 29% (27 cases). Over amorphous materials of all sorts, they were 1% high and 2% for 50 bond lengths, and 1% high and 13% for 53 coordination numbers. Between like materials the Tauc gap did no better than predicting no change. There were too few cases to judge dielectric constant κ. No formation energy or thermal conductivity was compared.", "properties": {"density": {"bar": "met", "least_change_taken_as_resolved": "10%"}, "Young's modulus": {"bar": "missed, with an error in a change of 20%, against a bar of 13% and 44% for predicting no change", "least_change_taken_as_resolved": "22%"}, "refractive index": {"bar": "missed, with an error in a change of 11%, against a bar of 3.5% and 22% for predicting no change", "least_change_taken_as_resolved": "13%"}, "mean bond length": {"bar": "missed, with an error in a change of 2.7% among films, against a bar of 2% and 22% for predicting no change", "least_change_taken_as_resolved": "4%"}, "mean coordination number": {"bar": "missed, with an error in a change of 13% (15% among films), against a bar of 10% and 69% for predicting no change", "least_change_taken_as_resolved": "17%"}}, "failed": {"Tauc gap, between like materials": "an error in a change of 29%, against a bar of 9% and 24% for predicting no change"}}, "atoms_in_the_cell": {"As": 30, "Se": 59, "Te": 11}, "density_g_per_cm3": 4.449, "youngs_modulus_gpa": 12.315, "mean_coordination": 2.36, "mean_bond_length_angstrom": 2.461, "formation_energy_ev_per_atom": 0.007, "static_dielectric_constant": 14.131, "refractive_index": 3.017, "tauc_gap_ev": 1.167, "bulk_modulus_gpa": 11.722, "shear_modulus_gpa": 4.648, "electronic_dielectric_constant": 8.557, "hse06_gap_between_levels_at_gamma_ev": 1.492, "failures": [], "structure_from_the_learned_potential": {"cubic_cell_side_angstrom": 14.534, "positions_angstrom": {"As": [[11.398, 6.174, 3.719], [4.669, 0.779, 9.079], [10.384, 7.917, 10.111], [12.557, 3.362, 10.568], [14.484, 0.097, 4.494], [14.244, 7.855, 0.469], [7.62, 10.365, 6.767], [2.509, 13.072, 1.477], [3.102, 12.599, 5.11], [0.1, 5.682, 5.244], [5.917, 9.009, 11.659], [5.075, 4.843, 4.13], [13.407, 4.929, 13.361], [5.582, 2.561, 6.292], [9.539, 6.254, 12.901], [5.934, 3.23, 1.093], [7.412, 11.415, 1.889], [9.11, 1.203, 5.284], [1.682, 3.464, 3.176], [10.068, 8.248, 1.17], [13.206, 6.43, 8.682], [11.258, 1.26, 8.274], [1.507, 0.385, 9.422], [8.075, 2.519, 10.61], [4.377, 9.596, 6.47], [5.098, 12.15, 13.474], [9.282, 12.162, 13.437], [11.929, 1.709, 3.041], [10.03, 9.108, 4.828], [12.457, 11.45, 12.018]], "Se": [[3.359, 13.326, 9.524], [1.714, 1.482, 11.596], [2.562, 6.648, 7.694], [3.979, 2.764, 3.412], [9.206, 2.686, 12.785], [11.576, 13.268, 13.269], [3.519, 11.132, 0.484], [9.059, 9.97, 10.163], [11.674, 0.42, 6.117], [3.294, 6.486, 4.094], [4.304, 7.653, 12.859], [6.925, 4.083, 7.765], [6.957, 2.279, 4.394], [14.065, 11.073, 13.76], [13.508, 2.188, 8.696], [6.244, 5.431, 2.089], [8.026, 6.128, 11.049], [11.338, 7.874, 12.293], [8.089, 14.241, 13.788], [13.538, 5.322, 3.111], [2.773, 2.04, 8.191], [10.519, 11.449, 4.558], [7.746, 0.058, 10.542], [3.715, 10.439, 4.303], [7.915, 4.042, 14.211], [7.771, 8.702, 8.639], [5.862, 0.299, 7.034], [8.816, 13.904, 8.562], [14.502, 4.625, 11.232], [3.854, 4.827, 10.455], [9.702, 11.645, 1.205], [11.276, 5.117, 9.481], [0.532, 9.05, 13.092], [1.569, 14.102, 12.936], [13.86, 12.93, 10.578], [4.036, 13.836, 3.212], [6.469, 8.567, 5.649], [0.811, 1.321, 2.526], [0.808, 12.354, 4.403], [12.222, 8.644, 8.712], [1.081, 3.492, 5.508], [8.526, 8.452, 3.027], [11.523, 2.12, 0.682], [1.215, 8.687, 2.188], [3.314, 0.188, 14.454], [11.028, 13.586, 9.368], [0.863, 5.848, 14.399], [8.21, 7.754, 14.252], [5.247, 8.196, 9.424], [6.834, 10.612, 14.006], [12.716, 13.933, 3.047], [5.866, 2.601, 11.482], [4.528, 10.942, 11.409], [12.144, 8.489, 3.859], [5.579, 11.488, 7.381], [9.607, 1.13, 2.927], [10.758, 5.911, 1.414], [10.237, 3.275, 5.952], [12.643, 5.438, 6.54]], "Te": [[3.423, 7.506, 1.728], [13.692, 2.366, 13.938], [14.072, 12.1, 8.181], [6.662, 13.938, 1.356], [8.473, 5.109, 6.074], [3.843, 3.745, 14.16], [8.173, 12.392, 4.626], [0.88, 8.383, 6.946], [1.924, 10.637, 8.295], [5.649, 5.127, 12.377], [2.896, 7.205, 10.325]]}}, "structure_relaxed_by_dft": {"cubic_cell_side_angstrom": 14.584, "positions_angstrom": {"As": [[11.356, 6.078, 3.685], [4.739, 0.564, 9.208], [10.302, 7.957, 9.812], [12.675, 3.479, 10.911], [14.441, 14.564, 4.461], [14.445, 8.135, 0.273], [7.182, 10.062, 6.244], [2.995, 12.798, 1.441], [2.65, 12.426, 5.082], [14.492, 5.441, 5.322], [5.971, 8.911, 11.429], [4.879, 4.612, 4.041], [13.639, 5.171, 13.54], [5.193, 1.79, 5.949], [9.416, 6.568, 12.826], [6.074, 3.185, 1.025], [7.903, 10.904, 0.6], [9.338, 1.625, 5.572], [1.516, 3.267, 3.046], [9.963, 8.218, 1.371], [13.107, 6.09, 8.544], [11.401, 1.377, 8.769], [1.608, 0.304, 9.53], [8.016, 2.504, 10.774], [3.94, 9.432, 6.505], [5.072, 12.255, 13.043], [9.955, 13.317, 13.441], [12.339, 2.158, 3.199], [9.976, 9.193, 4.891], [12.816, 11.892, 12.478]], "Se": [[3.289, 13.18, 9.364], [2.218, 1.449, 11.64], [2.455, 6.346, 7.834], [3.834, 2.571, 3.179], [9.26, 2.8, 12.912], [12.342, 13.907, 13.713], [4.469, 11.047, 0.465], [9.16, 10.084, 9.442], [11.655, 0.79, 6.495], [3.002, 6.215, 3.902], [4.409, 7.702, 12.824], [5.493, 3.793, 7.466], [6.879, 2.048, 4.345], [14.515, 11.388, 14.085], [13.644, 2.246, 9.099], [6.304, 5.296, 2.171], [7.914, 6.32, 11.024], [11.019, 8.275, 12.066], [8.751, 0.328, 0.336], [13.578, 5.409, 3.068], [2.912, 1.891, 8.217], [10.521, 11.394, 3.977], [7.861, 0.05, 10.869], [3.136, 10.208, 4.373], [7.944, 4.217, 14.246], [7.69, 8.707, 8.193], [6.204, 0.094, 7.359], [9.001, 13.932, 8.951], [0.005, 4.85, 11.346], [3.728, 4.771, 10.528], [10.233, 11.501, 0.398], [11.25, 5.061, 9.737], [0.81, 9.46, 13.072], [1.935, 14.304, 13.207], [14.248, 12.982, 10.782], [4.089, 13.548, 3.435], [5.848, 8.215, 5.466], [0.742, 1.044, 2.438], [0.492, 12.284, 4.011], [12.325, 8.372, 8.553], [1.038, 3.285, 5.41], [8.483, 8.15, 3.292], [11.846, 2.406, 0.82], [1.274, 8.918, 2.091], [3.692, 0.172, 0.228], [11.242, 13.682, 9.723], [1.09, 6.13, 14.441], [8.102, 7.982, 14.408], [5.081, 8.089, 9.3], [7.424, 11.575, 12.958], [12.283, 14.307, 3.427], [5.851, 2.476, 11.723], [4.52, 10.844, 11.187], [12.079, 8.423, 3.979], [5.312, 11.372, 7.024], [10.011, 2.755, 3.515], [10.811, 5.972, 1.291], [9.373, 3.465, 7.176], [12.428, 5.003, 6.441]], "Te": [[3.435, 7.618, 1.779], [14.073, 2.673, 14.217], [13.886, 11.929, 8.514], [7.351, 13.398, 1.818], [7.494, 5.006, 6.539], [3.837, 3.748, 14.339], [8.625, 13.034, 4.32], [0.734, 8.029, 6.943], [1.636, 10.364, 8.321], [5.532, 5.075, 12.415], [2.84, 7.169, 10.38]]}}, "run_times": ["melt and quench on a learned NEP in LAMMPS, and an anneal on PET-MAD-S 1.6, 6 runs (100 atoms): 790 to 822 s each on 4 vCPUs (Intel Xeon).", "r²SCAN+rVV10 relaxation in VASP, 6 runs (100 atoms): 757 to 1,726 s each on 16 vCPUs (AMD EPYC, Intel Xeon).", "r²SCAN response to a field in VASP, 3 runs (100 atoms): 2,290 to 3,808 s each on 16 vCPUs (AMD EPYC).", "r²SCAN+rVV10 force constants in VASP, 3 runs (100 atoms): 477 to 735 s each on 16 vCPUs (AMD EPYC, Intel Xeon).", "r²SCAN+rVV10 elastic constants in VASP, 6 runs (100 atoms): 897 to 1,566 s each on 16 vCPUs (AMD EPYC).", "HSE06 levels in VASP, 4 runs (100 atoms): 182 to 307 s each on 16 vCPUs (AMD EPYC, Intel Xeon).", "r²SCAN optical spectrum in VASP, 4 runs (100 atoms): 450 to 782 s each on 16 vCPUs (AMD EPYC, Intel Xeon).", "r²SCAN response to a field in VASP, with no result: 142 s on 16 vCPUs (AMD EPYC)."]}